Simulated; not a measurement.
{"guest": "P", "face": "NbSi₂(10-12)", "about": "P in place of Si, from the face inwards. That bears on whether it gathers at the face of a growing film of NbSi2, or is buried in it. The face was cut from the crystal with a = 4.81, c = 6.61 Å, with Si outermost.", "method": "Plane-wave PAW DFT in VASP 6.6.1, with its usual datasets at 450 eV. rev-vdW-DF2 made the structures, from the proposals of the learned potential PET-MAD. RPBE, BEEF-vdW and r²SCAN+rVV10 are single points on those, with all lengths scaled to each one's own lattice. The face is an ideal one, in a small cell with no other defect, and energies are electronic unless they say otherwise. The slab is Nb24Si52, 10.2 Å thick with its lowest 24 atoms held, in a cell of 1.02 nm² by 23.9 Å. Its k-mesh is 2×2 shifted for structures and 4×3 shifted for energies, which are extrapolated from a Gaussian smearing of 0.2 eV, and have a dipole correction. The slab's runs have no spin, and each state was tested for a magnet from one start in rev-vdW-DF2. As the clean slab relaxed, an atom moved by 0.39 Å from the ideal cut. Against rev-vdW-DF2's, lengths are +0.5% in RPBE, +0.0% in BEEF-vdW, -0.4% in r²SCAN+rVV10. The guest is counted from PH3 less 3/2 H2, in the gas, and the atom that it replaces from solid Si, which needn't be in equilibrium with this compound.", "search": "One Si atom was replaced in each of 4 of its planes. At each site, PET-MAD relaxed 32 starts up to 1.5 Å off the site, and DFT the lowest one or two that stayed within 2.4 Å of it and left the other atoms on theirs. Any structure in which whole planes of the film had slid was set aside, even if lower, since these values are for the unfaulted film. The guest may be lower between the atoms, on top of the face, or where a neighbour has filled the site, none of which is sought here, and nor is any barrier.", "known_errors": ["Our check against measurements, mostly quoted ones, had only lone atoms in pure metals, with no halogen and only two on a lattice site. It added the interstitials' zero-point energies. For the deepest H's energy against the enthalpy of solution in the bulk, in 14 cases (H), rev-vdW-DF2 was off by a mean 0.11 eV (24% of their mean size), and by 21% in the changes between them, which met our mark. The first figure is 42% in RPBE, 52% in BEEF-vdW and 23% in r²SCAN+rVV10. For the face's state against the deepest, beside the enthalpy of segregation, in 15 cases (C, S, Si and H), rev-vdW-DF2 was off by a mean 0.29 eV (23% of their mean size), and by 56% in the changes between them, which missed our mark. The first figure is 25% in RPBE, 25% in BEEF-vdW and 30% in r²SCAN+rVV10. Those on a lattice site were off by 0.70 eV (50%) and 0.75 eV (79%), against measurements that we had marked beforehand as weak.", "In random samples, the differences between a case's states and tops moved by a mean 0.01 eV (1% of their mean size) and at most 0.10 eV, in 174 cases, with two more k-points each way in rev-vdW-DF2. Lone atoms' formation energies then moved by a mean 0.01 eV (1% of their mean size) and at most 0.14 eV, in 171 cases. The Bader charges' grid wasn't tested.", "Our DFT code, a second code with its own datasets, differed on the energies between states and tops by a mean 0.02 eV (1% of their mean size) and at most 0.14 eV, in 122 cases, and in r²SCAN+rVV10 by a mean 0.02 eV (1% of their mean size) and at most 0.15 eV, in 122 cases. It didn't repeat the formation energies.", "On lattice sites, a larger slab moved those differences in rev-vdW-DF2 by a mean 0.11 eV (13% of their mean size) and at most 0.53 eV, in 18 cases, and the formation energies by a mean 0.09 eV (5% of their mean size) and at most 0.59 eV, in 20 cases.", "Between the atoms, a larger slab moved those differences in rev-vdW-DF2 by a mean 0.08 eV (4% of their mean size) and at most 0.37 eV, in 9 cases, and the formation energies by a mean 0.05 eV (4% of their mean size) and at most 0.20 eV, in 9 cases.", "With three times the starts, on the same potential, 1 of 119 states and 1 of 15 tops were new or over 0.05 eV lower."], "sites": [{"site_under_the_outermost_atoms_Å": 0.0, "the_guest_lies": "in the site", "formation_energy_eV": {"rev-vdW-DF2": -1.21, "RPBE": -0.77, "BEEF-vdW": -1.09, "r²SCAN+rVV10": -1.15, "range": "0.44 eV, 42% of their mean size", "signs": "agree"}, "energy_over_that_at_4.1_Å_eV": {"rev-vdW-DF2": -0.65, "RPBE": -0.75, "BEEF-vdW": -0.76, "r²SCAN+rVV10": -0.76, "range": "0.11 eV, 15% of their mean size", "signs": "agree"}, "in_rev-vdW-DF2": {"move_off_the_site_Å": 0.07, "height_over_the_clean_face's_outermost_atoms_Å": -0.06, "nearest_neighbours_Å": {"Si": [2.46, 2.47], "Nb": [2.59, 2.61, 2.63]}, "bader_charge_e": -0.91, "largest_move_of_a_film_atom_Å": 0.06, "it_and_its_neighbours_Å": "P 0.00 0.00 -0.06; Si -1.22 -1.08 -1.91; Si -0.03 2.06 -1.43; Nb 1.18 -2.03 -1.17; Nb 2.36 0.88 -0.75; Nb -2.38 0.88 -0.75"}}, {"site_under_the_outermost_atoms_Å": 0.4, "the_guest_lies": "in the site", "formation_energy_eV": {"rev-vdW-DF2": -1.17, "RPBE": -0.73, "BEEF-vdW": -1.06, "r²SCAN+rVV10": -1.11, "range": "0.44 eV, 43% of their mean size", "signs": "agree"}, "energy_over_that_at_4.1_Å_eV": {"rev-vdW-DF2": -0.61, "RPBE": -0.71, "BEEF-vdW": -0.72, "r²SCAN+rVV10": -0.71, "range": "0.11 eV, 16% of their mean size", "signs": "agree"}, "in_rev-vdW-DF2": {"move_off_the_site_Å": 0.05, "height_over_the_clean_face's_outermost_atoms_Å": -0.42, "nearest_neighbours_Å": {"Si": [2.43, 2.49], "Nb": [2.59, 2.68, 2.71]}, "bader_charge_e": -0.93, "largest_move_of_a_film_atom_Å": 0.07, "it_and_its_neighbours_Å": "P 0.00 0.00 -0.42; Si 1.15 -0.91 -2.35; Si -0.02 2.01 -1.88; Nb -1.22 -1.99 -1.54; Nb 2.36 1.01 -1.17; Nb -2.39 1.01 -1.18"}}, {"site_under_the_outermost_atoms_Å": 1.9, "the_guest_lies": "in the site", "formation_energy_eV": {"rev-vdW-DF2": -0.75, "RPBE": -0.2, "BEEF-vdW": -0.53, "r²SCAN+rVV10": -0.58, "range": "0.55 eV, 107% of their mean size", "signs": "agree"}, "energy_over_that_at_4.1_Å_eV": {"rev-vdW-DF2": -0.19, "RPBE": -0.19, "BEEF-vdW": -0.19, "r²SCAN+rVV10": -0.19, "range": "0.00 eV, 0% of their mean size", "signs": "agree"}, "in_rev-vdW-DF2": {"move_off_the_site_Å": 0.09, "height_over_the_clean_face's_outermost_atoms_Å": -1.82, "nearest_neighbours_Å": {"Si": [2.46, 2.5, 2.62, 2.94, 2.98], "Nb": [2.52, 2.62, 2.64, 2.65, 3.0]}, "bader_charge_e": -1.03, "largest_move_of_a_film_atom_Å": 0.07, "it_and_its_neighbours_Å": "P 0.00 0.00 -1.82; Si 1.18 1.13 0.01; Si 0.08 -2.02 -0.35; Nb -1.19 1.97 -0.80; Si -1.16 -1.84 -3.27; Nb 2.37 -0.94 -1.20; Nb -2.39 -0.94 -1.20; Nb 1.18 -0.69 -4.09; Si 2.41 1.29 -2.91; Si -2.45 1.28 -2.93; Nb 0.00 2.31 -3.73"}}, {"site_under_the_outermost_atoms_Å": 4.1, "the_guest_lies": "in the site", "formation_energy_eV": {"rev-vdW-DF2": -0.56, "RPBE": -0.02, "BEEF-vdW": -0.34, "r²SCAN+rVV10": -0.39, "range": "0.54 eV, 165% of their mean size", "signs": "too near zero to tell"}, "in_rev-vdW-DF2": {"move_off_the_site_Å": 0.03, "height_over_the_clean_face's_outermost_atoms_Å": -4.16, "nearest_neighbours_Å": {"Nb": [2.52, 2.59, 2.68, 2.69, 2.85], "Si": [2.61, 2.61, 2.65, 2.89, 2.89]}, "bader_charge_e": -0.92, "largest_move_of_a_film_atom_Å": 0.09, "it_and_its_neighbours_Å": "P 0.00 0.00 -4.16; Nb -0.09 0.21 -1.64; Nb -1.27 -0.87 -6.24; Si 0.00 2.44 -3.24; Si 1.14 -1.93 -5.49; Si 2.30 1.03 -4.98; Nb 2.28 -1.12 -3.30; Nb -0.08 2.10 -5.84; Nb -2.47 -1.12 -3.30; Si -2.57 1.03 -4.97; Si -0.16 -2.29 -2.40"}}], "run_times": ["rev-vdW-DF2 single points on a crystal at several volumes in VASP, 2 runs (2 to 9 atoms): 395 to 774 s each on 16 vCPUs (AMD EPYC).", "RPBE single points on a crystal at several volumes in VASP, 2 runs (2 to 9 atoms): 23 to 153 s each on 16 vCPUs (AMD EPYC).", "BEEF-vdW single points on a crystal at several volumes in VASP, 2 runs (2 to 9 atoms): 395 to 795 s each on 16 vCPUs (AMD EPYC).", "r²SCAN+rVV10 single points on a crystal at several volumes in VASP, 2 runs (2 to 9 atoms): 367 to 637 s each on 16 vCPUs (AMD EPYC).", "a search with the learned potential PET-MAD, 5 runs (76 atoms): 42 to 72 s each on 16 vCPUs (AMD EPYC).", "rev-vdW-DF2 relaxation of a slab in VASP, with the learned potential PET-MAD choosing the steps, 6 runs (76 atoms): 556 to 1,012 s each on 16 vCPUs (AMD EPYC, Intel Xeon).", "rev-vdW-DF2 single point on a slab in VASP, with Bader's charges by critic2, 5 runs (76 atoms): 550 to 835 s each on 16 vCPUs (AMD EPYC, Intel Xeon).", "RPBE, BEEF-vdW and r²SCAN+rVV10 single points on a slab in VASP, 4 runs (76 atoms): 2,451 to 5,394 s each on 16 vCPUs (AMD EPYC).", "rev-vdW-DF2 test for spin in VASP, 5 runs (76 atoms): 814 to 1,294 s each on 16 vCPUs (AMD EPYC).", "RPBE, BEEF-vdW and r²SCAN+rVV10 single points on a slab in VASP (76 atoms): 1,658 s on 32 vCPUs (AMD EPYC).", "rev-vdW-DF2 relaxation of a molecule, and its single points in four functionals, in VASP, 2 runs (2 to 4 atoms): 132 to 197 s each on 16 vCPUs (AMD EPYC)."]}